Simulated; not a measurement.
{"formula": "BaGe2", "space_group": "Pnma", "property": "point defect", "of": {"defect": "Sb on Ge's site", "site": ["Ge", "4c", 0.422, 0.25, 0.5908]}, "method": {"name": "HSE06 supercell at one k-point, with the atoms held where r²SCAN left them after a search in PBEsol, and corrected for its size", "program": "VASP 6.6.1, with our DFT code for the band gap and the permittivities, and pydefect 0.10.1 for the correction", "known_error": "Twenty donors' levels were 0.13 eV from measured ones on average, but the eight deeper than 0.1 eV were 0.3 off and the worst 1.2."}, "notes": ["Charges from +1 to −1 were calculated, in a supercell of 48 atoms whose images lie 11.5 Å apart. There, at one mean-value k-point, away from Γ, VASP relaxed twelve defect structures with PBEsol, and then, with r²SCAN, the best at each charge that the defect held. A relaxation stops, often at its first step in the second functional, once it is predicted to gain under 4 meV more in the first or 8 meV in the second, and that gain is counted. One that runs out of steps may have up to 50 meV left. The size correction (after Kumagai and Oba) uses a static permittivity of 18.2 to 19.6 by axis. Of three sites it is on the one that is lowest at a charge of +1, by 0.01 and 0.12 eV in PBEsol. Its other charges were started only there, and on another site its levels may differ.", "Only the nearest neighbours are listed, so longer bonds may be left out."], "caution": "Some of these results are doubtful; see the notes after them.", "values": {"host_band_gap_eV": 0.99, "stable_charges": [1, 0], "transition_levels": [{"charges": "+1/0", "above_valence_band_eV": null, "below_conduction_band_eV": null}]}, "structure": {"cell": {"a": 9.181, "b": 6.844, "c": 11.704}, "sites": [["Ba", "4c", 0.0137, 0.25, 0.1918], ["Ba", "4c", 0.3457, 0.25, 0.9057], ["Ge", "4c", 0.1955, 0.25, 0.4608], ["Ge", "4c", 0.422, 0.25, 0.5908], ["Ge", "8d", 0.1933, 0.0647, 0.6482]], "relaxed_in": "r²SCAN", "starting_structure": "a calculated one from the Materials Project"}, "ground_state": {"method": "r²SCAN", "program": "our DFT code", "energy_above_hull_meV_per_atom": 0, "magnetic_order": "none"}, "notes_on_the_results": {"notes": ["VASP then ran HSE06 on three of the defect's structures and on the perfect cell, with the atoms held. Those are the states that were stable in r²SCAN or might become so, and the hybrid hasn't tested any other charge. The valence-band top is the perfect cell's highest level, moved by r²SCAN's step from its k-point to the true top, and the gap of 1.0 eV is HSE06's by our DFT code.", "A carrier is widely spread in the hybrid. In so small a cell its exchange with itself and the size correction then make its level too deep, so that isn't settled.", "As the Fermi level rises through the gap, the defect's charge goes from +1 to 0. (+1/0) isn't settled, and came out 0.92 eV above the valence-band top and 0.07 eV below the conduction-band bottom. No negative state was found to be stable in the gap (though the crossing (0/−1) lies only 0.13 eV inside the conduction band).", "Counting from the valence-band top, the study from r²SCAN's energies, in the same gap, has (+1/0) at 0.93 eV.", "At a charge of +1, it has 3 Ge at 2.69 to 2.74 Å, where Ge had 3 Ge at 2.54 to 2.58 Å. At a charge of 0, with one unpaired electron and 41% of the atoms' spin on one Ge, two Ba and one Sb, it has 3 Ge at 2.72 to 2.76 Å, where Ge had 3 Ge at 2.54 to 2.58 Å.", "At a charge of 0 a carrier has a wide orbital, which in so small a cell gains up to 0.09 eV too much by exchange with itself, so it may be bound that much less.", "At a charge of −1 the extra electrons spread widely from each of the search's usual starting structures that settled in PBEsol, whose conduction band lies too low. So four distorted starting structures were relaxed again at a k-point where that band lies 0.11 eV higher. None gave a settled structure with those electrons localised in the gap. A DX centre isn't ruled out.", "The remaining notes are on the crystal's structure and ground state.", "At its size, the gap in r²SCAN is typically 20 to 40% too narrow, by our tests, and can be under half the real one."]}, "run_times": {"this_property": ["Our DFT code, r²SCAN single point (24 atoms, 18 k-points): 90 s on 4 vCPUs (AMD EPYC 7R43).", "Our DFT code, HSE06 single point with band energies (24 atoms, 18 k-points, bands at 3 k-points): 4.5 min on 32 vCPUs (AMD EPYC).", "Our DFT code, r²SCAN single point with band energies (24 atoms, 32 k-points, bands at 4 k-points): 45 s on 4 vCPUs (Intel Xeon 6975P-C).", "Our DFT code, r²SCAN DFPT Γ-point phonons, permittivity and Born charges with their ground state (24 atoms, 36 k-points, further k-points of its own for the field's response): 10 min on 16 vCPUs (AMD EPYC).", "pydefect, finite-size charge corrections, 14 runs: 2 to 3 s each on 4 vCPUs (AMD EPYC), summing to 32 s.", "Its runs, timed or not, include those on the perfect crystal, and the semilocal search for the defect's structures."]}}